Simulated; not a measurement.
{"formula": "K3Sr2NpS6", "space_group": "C2/m", "property": "refractive index and optical absorption", "method": {"name": "r²SCAN+rVV10 by independent particles, moved to HSE06's gap, without excitons, local fields, phonons or spin–orbit coupling", "program": "dft", "known_error": "We have no test on magnets, and in our tests on 54 other crystals with direct gaps over 1.2 eV, it missed the refractive index measured below the gap by 3% on average."}, "notes": ["Spin–orbit coupling, which is left out, splits a partly filled f shell, and may change the gap and this spectrum markedly.", "The onsets share the error of HSE06's gap. We have no test on such magnets, and in our tests on four magnetic dioxides of actinides HSE06 missed the measured gap by 0.3 eV on average.", "The remaining notes are on the crystal's structure and ground state.", "A partly filled 5f shell has several states in r²SCAN, and a calculation can end in one that is up to 0.1 eV per atom above the lowest, with another gap and another ranking of the magnetic orders.", "The ground state's moments on neptunium are the spins alone, without the orbital moments that spin–orbit coupling brings. The real moments on neptunium, and their order, may be quite different, or they may vanish.", "r²SCAN puts the filled 5f levels of neptunium too high and the empty ones too low, so the real gap may be much wider than r²SCAN's.", "r²SCAN+rVV10 can choose the wrong magnetic order, or give one to a crystal that really has none."], "caution": "Some of these results are doubtful; see the notes after them.", "values": {"refractive_index_at_long_wavelengths": 2.11, "electronic_permittivity": 4.47, "refractive_index_at_589_nm": 2.28, "refractive_index_at_589_nm_by_polarisation": {"nearly perpendicular to the ab plane": 2.18, "along b": 2.3, "at 4° from a": 2.34}, "birefringence_at_long_wavelengths": 0.094, "birefringence_at_589_nm": 0.153, "abbe_number": null, "onset_of_direct_absorption_at_1_per_μm_eV": 2.46, "onset_above_band_gap_eV": 0.45, "onset_of_direct_absorption_at_10_per_μm_eV": 2.92, "direct_absorption_at_589_nm_per_μm": 0.038, "efficiency_of_an_ideal_solar_cell_0.5_μm_thick_by_direct_absorption_percent": 11.2}, "structure": {"cell": {"a": 7.274, "b": 12.593, "c": 7.646, "beta": 108.59}, "sites": [["K", "2a", 0, 0, 0], ["K", "4g", 0, 0.3275, 0], ["Sr", "4h", 0, 0.1666, 0.5], ["Np", "2d", 0, 0.5, 0.5], ["S", "4i", 0.2733, 0, 0.7091], ["S", "8j", 0.2202, 0.3501, 0.7101]], "relaxed_in": "r²SCAN+rVV10", "starting_structure": "a calculated one from the Alexandria database"}, "ground_state": {"method": "r²SCAN+rVV10", "program": "dft", "energy_above_hull_meV_per_atom": 18, "magnetic_order": "antiferromagnetic"}, "notes_on_the_results": {"notes": ["Every transition is moved up by 1.21 eV, which makes the least direct gap 2.05 eV, as in HSE06. The band gap in HSE06 is 2.01 eV, and without phonons nothing is absorbed between the two.", "The transition across r²SCAN+rVV10's least direct gap is forbidden or nearly so: its Kane energy 2|p|²/m is under 0.01 eV. No transition at that point up to 3.0 eV higher has a mean Kane energy of 1 eV.", "Direct absorption that is under 1 per μm, but can still matter in a thick piece, begins at the least direct gap of 2.05 eV.", "Some polarisation reaches 1 per μm at 2.21 eV, but from 2.25 to 2.43 eV none does, and only at 2.49 eV do they all. The first polarisation lies along a and the last along b, 90° apart. In between, the strongest absorption falls back to 0.13 per μm, at 2.34 eV.", "Up to 9 eV, the mean ε₂, smoothed by 0.1 eV, has peaks of 2.7 at 3.1 eV, 4.3 at 4.4 eV and 3.9 at 6.4 eV.", "Light of 589 nm lies above the direct gap, so the index there is the real part of a complex one, which we haven't tested and which can change fast with the wavelength. The mean index rises by 0.1748 from 656 to 486 nm, for an Abbe number of 7.3, which doesn't count, since the crystal absorbs at or near those wavelengths.", "Sunlight (AM1.5G) offers 14.4 mA/cm² above the band gap of 2.01 eV, of which a film 500 nm thick on a mirror, with no reflection at its front, absorbs 7.2. With only the radiative loss of a perfect absorber with that gap, a film's efficiency would be 11.2%. That is as uncertain as the absorption near the edge.", "The shift exceeds the gap that it corrects, so the strength of the absorption near the edge is uncertain. Where that absorption is strong, the index is uncertain too, even at long wavelengths. In a magnet one shift for all transitions is crude, and those within an ion's own shell, which colour many such crystals, are missing. With Np, spin–orbit coupling could lower the edge by anything from almost nothing to about 1.2 eV, and no value from this spectrum is corrected for that. If p, d or f levels of Np form a band edge, spin–orbit coupling mixes them, which can brighten a weak or forbidden transition, though not one that parity forbids, and can shrink the spread between polarisations. r²SCAN+rVV10 misplaces the f levels of Np, so the transitions from or to them are unreliable.", "A weaker band lies below the main absorption, and the onset at 1 per μm may be either's."]}, "run_times": {"this_property": ["HSE06 single point with band energies, 2 runs (24 atoms, 12 k-points, bands at 5 k-points, spin-polarised): 8.4 to 10 min each on 32 vCPUs.", "PBEsol+U single point, 2 runs (24 atoms, 4 k-points, spin-polarised): 16 to 87 s each on 4 vCPUs (Intel Xeon).", "PBEsol+U single point (24 atoms, 4 k-points, spin-polarised): 36 s on 16 vCPUs (AMD EPYC).", "PBEsol+U search for the lowest filling of the orbitals (24 atoms, 4 k-points, spin-polarised, light settings): 6.5 min on 4 vCPUs (Intel Xeon).", "r²SCAN+rVV10 single point with independent-particle optics, 2 runs (24 atoms, 96 k-points, spin-polarised): 83 s (1 k-point for the optics, 81 empty bands) and 32 min (162 empty bands, k·p interpolation between the k-points) on 16 vCPUs (AMD EPYC).", "Together these used 20 vCPU-hours."]}}